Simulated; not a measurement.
{"formula": "Sc3CuSn3", "space_group": "C2/m", "property": "magnetic moments under pressure", "method": {"name": "r²SCAN, from cells of slightly less and more volume with the shape and atoms relaxed, at 0 K", "program": "dft", "known_error": "In our tests of r²SCAN on three strongly magnetic metals, the net moment's fall with pressure was within 12% of the measured one in two of them, but three times too small in YFe₂, and in 29 crystals whose d ln m/d ln V was 1 or more, another meta-GGA found no magnetic order in half, and typically differed by a factor of two in the rest."}, "notes": ["The values leave out spin–orbit coupling."], "caution": "The crystal's structure or ground state is in some doubt; see the notes after the results.", "values": {"log_moment_slope_with_log_volume": null, "hydrostatic_bulk_modulus_GPa": 79.8}, "structure": {"cell": {"a": 10.665, "b": 4.265, "c": 14.117, "beta": 108.45}, "sites": [["Sc", "4i", 0.0291, 0, 0.3843], ["Sc", "4i", 0.0932, 0, 0.9212], ["Sc", "4i", 0.2288, 0, 0.2301], ["Cu", "4i", 0.2744, 0, 0.6165], ["Sn", "4i", 0.3542, 0, 0.4514], ["Sn", "4i", 0.365, 0, 0.9237], ["Sn", "4i", 0.4907, 0, 0.7661]], "relaxed_in": "r²SCAN", "starting_structure": "a guess, made by putting other elements into a known structure and scaling its cell"}, "ground_state": {"method": "r²SCAN", "program": "dft", "energy_above_hull_meV_per_atom": 83, "magnetic_order": "ferromagnetic", "kind_of_order_is_decided_in_this_method": false}, "notes_on_the_results": {"notes": ["With 2% less and more volume (steps of 0.02 in ln V), and the shape and atoms relaxed, in the same magnetic order, the pressure changes by +1.67 and −1.52 GPa, which is a bulk modulus of 79.8 GPa. Each 1% of volume changes a by 0.37%, b by 0.34% and c by 0.29%, and the angles too.", "The moments are too weak for a slope, at 0.049 μB per atom. From the squeezed cell to the stretched one, the integral of the spin density's size is 0.049, 0.049 and 0.045 μB per atom.", "The remaining notes are on the crystal's structure and ground state.", "The magnetic order is undecided, since the lowest states are too close to rank with confidence. DFT often gives a metal weak moments that the real one lacks, so this one's may not be real."]}, "run_times": {"this_property": ["r²SCAN relaxation in a fixed cell, 7 runs (14 atoms, 288 k-points, spin-polarised): from 59 s (1 step) to 3.5 min (5 steps) on 16 vCPUs, summing to 14 min."]}}